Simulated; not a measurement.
{"formula": "Zr3Cu2Al4", "space_group": "C2/m", "property": "plasma frequency and Fermi velocity", "method": {"name": "r²SCAN", "program": "The DFT code and BoltzTraP2 26.3.1", "known_error": "In our tests on 28 metals, its plasma frequencies missed the measured ones by 13% in the median and were mostly too high, most of all in the magnets Fe and FeSn, at 1.7 and 2.6 times the measured."}, "notes": ["BoltzTraP2 interpolated the bands from 988 irreducible k-points. The sums over the Fermi surface are at 300 K, without spin–orbit coupling. The plasma frequency is Drude's, unscreened. All electrons are taken to have one mean free path λ, which isn't calculated. Correlations that make electrons heavier are left out."], "values": {"plasma_frequency_eV": 3.41, "rms_fermi_velocity_1e5_m_per_s": 4.07, "resistivity_times_mean_free_path_1e-16_ohm_m2": 18.2, "lowest_plasma_frequency_eV": 2.63, "highest_plasma_frequency_eV": 4.47, "resistivity_times_mean_free_path_along_best_axis_1e-16_ohm_m2": 12.3, "resistivity_times_mean_free_path_along_worst_axis_1e-16_ohm_m2": 25.3}, "structure": {"cell": {"a": 9.818, "b": 4.312, "c": 8.108, "beta": 115.61}, "sites": [["Zr", "2a", 0, 0, 0], ["Zr", "4i", 0.3422, 0, 0.3275], ["Cu", "4i", 0.3743, 0, 0.7062], ["Al", "4i", 0.0704, 0, 0.3946], ["Al", "4i", 0.2809, 0, 0.937]], "relaxed_in": "r²SCAN", "starting_structure": "a calculated one from the Alexandria database"}, "ground_state": {"method": "r²SCAN", "program": "dft", "energy_above_hull_meV_per_atom": 54, "magnetic_order": "none"}, "notes_on_the_results": {"notes": ["The plasma frequency is 4.47 eV at 2° from [101], 2.84 at 11° from [10−1] and 2.63 along b, with a root mean square of 3.41. On their own k-mesh, these sums have 0.46 states per eV and atom at the Fermi level.", "The resistivity times λ is 12.3 × 10⁻¹⁶ Ω m² at 3° from [101], 22.9 at 9° from [10−1] and 25.3 along b, with a harmonic mean of 18.2."]}, "run_times": {"this_property": ["r²SCAN single point with band energies, 5 runs (9 atoms, 288 k-points): from 10 s (bands at 134 k-points) to 19 s (bands at 988 k-points) on 16 vCPUs (AMD EPYC), summing to 67 s.", "BoltzTraP2, band interpolation and Boltzmann transport, 3 runs (9 atoms, 5 bands): from 3 s (134 irreducible k-points) to 6 s (988 irreducible k-points) on 4 vCPUs (Intel Xeon), summing to 12 s.", "Together these used 19 vCPU-minutes."]}}